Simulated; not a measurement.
{"formula": "Ba4RhI2Cl", "space_group": "P2/m", "property": "plasma frequency and Fermi velocity", "method": {"name": "r²SCAN+rVV10", "program": "The DFT code and BoltzTraP2 26.3.1", "known_error": "In our tests on 28 metals, its plasma frequencies missed the measured ones by 13% in the median and were mostly too high, most of all in the magnets Fe and FeSn, at 1.7 and 2.6 times the measured."}, "notes": ["BoltzTraP2 interpolated the bands from 501 irreducible k-points. The sums over the Fermi surface are at 300 K, without spin–orbit coupling. The plasma frequency is Drude's, unscreened. All electrons are taken to have one mean free path λ, which isn't calculated. Correlations that make electrons heavier are left out."], "structure": {"cell": {"a": 8.071, "b": 4.508, "c": 8.709, "beta": 105.06}, "sites": [["Ba", "2m", 0.2329, 0, 0.7937], ["Ba", "2n", 0.2224, 0.5, 0.2025], ["Rh", "1a", 0, 0, 0], ["I", "1f", 0, 0.5, 0.5], ["I", "1g", 0.5, 0, 0.5], ["Cl", "1e", 0.5, 0.5, 0]], "relaxed_in": "r²SCAN+rVV10", "starting_structure": "a calculated one from the Alexandria database"}, "values": {"plasma_frequency_eV": 2.3, "rms_fermi_velocity_1e5_m_per_s": 3.59, "resistivity_times_mean_free_path_1e-16_ohm_m2": 34.9, "lowest_plasma_frequency_eV": 1.07, "highest_plasma_frequency_eV": 3.49, "resistivity_times_mean_free_path_along_best_axis_1e-16_ohm_m2": 15.9, "resistivity_times_mean_free_path_along_worst_axis_1e-16_ohm_m2": 130}, "ground_state": {"method": "r²SCAN+rVV10", "program": "dft", "energy_above_hull_meV_per_atom": 32, "magnetic_order": "none"}, "notes_on_the_results": {"notes": ["The plasma frequency is 3.49 eV along b, 1.60 at 5° from the normal to the ab plane and 1.07 at 5° from a, with a root mean square of 2.30. On their own k-mesh, these sums have 0.60 states per eV and atom at the Fermi level.", "The resistivity times λ is 15.9 × 10⁻¹⁶ Ω m² along b, 64.9 at 3° from the normal to the ab plane and 130 at 3° from a, with a harmonic mean of 34.9."]}, "run_times": {"this_property": ["r²SCAN+rVV10 single point with band energies, 5 runs (8 atoms, 150 k-points): from 12 s (bands at 75 k-points) to 37 s (bands at 320 k-points) on 16 vCPUs (Intel Xeon), summing to 1.8 min.", "BoltzTraP2, band interpolation and Boltzmann transport, 3 runs (8 atoms): from 2 s (3 bands, 75 irreducible k-points) to 3 s (4 bands, 501 irreducible k-points) on 4 vCPUs (AMD EPYC), summing to 7 s.", "Together these used 29 vCPU-minutes."]}}